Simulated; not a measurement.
{"formula": "BaCuTe2O7", "space_group": "Ama2", "property": "piezoelectric response", "method": {"name": "r²SCAN, from the Berry phases and stresses of strained cells, the Born charges and the vibrations at Γ, at 0 K, with those charges from Berry phases, and with the electronic permittivity in HSE06, in its magnetic order and averaged over that order's domains", "program": "dft", "known_error": "In our tests of r²SCAN on three crystals like wurtzite, d₃₃ was 2 to 20% from the measured one, and a soft crystal's coefficients, or those whose electrons' and atoms' parts largely cancel, can be much further off; none of those tests was on a magnet."}, "notes": ["Perturbation theory here doesn't take r²SCAN with spin, so the electronic permittivity, on which k² and g rest in part, is HSE06's. In our tests HSE06's electronic permittivity was 5% below the measured one in MnO, and 7 to 25% below PBEsol+U's in four oxides.", "The coefficients are the independent ones of one structural domain, in Voigt's notation, with x along a and y in the plane of a and b. e is for a held strain, and d for a free crystal.", "The values leave out spin–orbit coupling.", "The remaining notes are on the crystal's structure and ground state.", "r²SCAN can choose the wrong magnetic order, or give one to a crystal that really has none."], "caution": "Some of these results are doubtful; see the notes after them.", "values": {"largest_longitudinal_e_C_per_m2": 0.73, "largest_longitudinal_d_pC_per_N": 3.0, "largest_shear_d_pC_per_N": 4.0, "size_of_hydrostatic_d_pC_per_N": 4.1, "largest_longitudinal_g_mV_m_per_N": 24.2, "largest_thickness_coupling_k2_percent": 1.3, "largest_shear_thickness_coupling_k2_percent": 0.5, "largest_clamped_film_e31f_C_per_m2": 0.22, "largest_harvesting_figure_GPa": 0.4, "e_C_per_m2": {"e15": 0.01, "e24": -0.11, "e31": -0.22, "e32": -0.22, "e33": -0.73}, "d_pC_per_N": {"d15": 0.1, "d24": -4.0, "d31": 0.2, "d32": -1.6, "d33": -2.7}, "elastic_constants_GPa": {"C11": 253, "C12": 58.5, "C13": 63.9, "C22": 96.8, "C23": 31.1, "C33": 260, "C44": 27.8, "C55": 65.4, "C66": 33.3}}, "structure": {"cell": {"a": 5.492, "b": 15.6, "c": 7.226}, "sites": [["Ba", "4b", 0.25, 0.2094, 0], ["Cu", "4b", 0.25, 0.1317, 0.4908], ["Te", "4b", 0.25, 0.4224, 0.7407], ["Te", "4b", 0.25, 0.4289, 0.2448], ["O", "4a", 0, 0, 0.1331], ["O", "4b", 0.25, 0.3665, 0.4991], ["O", "4b", 0.25, 0.4811, 0.9738], ["O", "8c", 0.0023, 0.3435, 0.8109], ["O", "8c", 0.0073, 0.1449, 0.6879]], "relaxed_in": "r²SCAN", "starting_structure": "a measured one from the Crystallography Open Database"}, "ground_state": {"method": "r²SCAN", "program": "dft", "energy_above_hull_meV_per_atom": 0, "magnetic_order": "antiferromagnetic"}, "notes_on_the_results": {"notes": ["The longitudinal e is largest in size along c, at −0.73 C/m². Of that, +0.01 comes from the electrons with the atoms held, and −0.74 from the atoms' shifts, to which the vibration at 179 cm⁻¹ (53% Te, 25% Cu and 21% O, by kinetic energy) gives −0.56.", "A plate's most nearly longitudinal thickness vibration has a coupling k² of up to 1.3%, with the plate's normal along c. Along it, the static permittivity with the cell held is 18.4, and the stiffness against stretching is 260 GPa. A shear thickness vibration's k² is up to 0.5%, with the normal along b. Its motion is along (x, y, z) = (0.00, 0.00, 1.00), with an e of 0.11 C/m² in size and a stiffness at zero field of 27.8 GPa. The static permittivity along that normal is 9.3.", "In a film that its substrate holds in the plane, the transverse coefficient e₃₁,f, which is the charge on its faces for a stretch in the plane, is up to 0.22 C/m² in size, with the film's normal along (x, y, z) = (0.84, 0.00, 0.54). With that normal, e₃₁,f is −0.22 C/m² for a stretch along (x, y, z) = (−0.54, 0.00, 0.84), against −0.09 for one across that. Of the −0.22, −0.12 comes from the electrons with the atoms held, and −0.10 from the atoms' shifts, to which the vibration at 213 cm⁻¹ (92% O, by kinetic energy) gives −0.18. The harvesting figure e₃₁,f²/ε is up to 0.4 GPa, with the normal along (x, y, z) = (0.86, 0.00, 0.51), where the film's relative permittivity is 14.5.", "In size, the largest longitudinal d is 3.0 pC/N, along (x, y, z) = (0.00, 0.60, 0.80). The largest voltage coefficient g of a plate with electrodes on its faces, which is d over the free crystal's permittivity, both along its normal, is 24.2 mV m/N, along (x, y, z) = (0.00, 0.80, 0.60). The largest shear coefficient of any cut is 4.0 pC/N in size, with the field along b, and the shear in a plane that contains the field. The hydrostatic coefficient, which is the polarisation that an equal pressure on all sides gives, is 4.1 pC/N in size. For a field along the polar axis, in whichever sense gives the larger result, the least of the three principal strain coefficients is −0.2 pC/N. That is no further from zero than its error of 0.8 pC/N, so its sign isn't settled.", "For comparison, the crystal was relaxed again and calculated wholly in PBEsol, with a U of 7 eV on Cu. Its volume there is 0.8% smaller. That gives a largest longitudinal e of 0.64 C/m² and d of 3.5 pC/N. That relaxation, and any run in PBEsol with phonons or Berry phases, count in this record's times, but not in its values.", "The remaining notes are on the crystal's structure and ground state.", "Without a U, the gap in r²SCAN of a compound with moments on an open d shell can be several times too narrow."]}, "run_times": {"this_property": ["r²SCAN finite-difference Γ-point phonons with their ground state (44 atoms, 24 k-points, spin-polarised): 3.6 h on 16 vCPUs (AMD EPYC).", "r²SCAN single point with Berry-phase polarisation, 76 runs (44 atoms, spin-polarised): from 6.0 min (48 k-points) to 17 min (75 k-points) on 16 vCPUs (AMD EPYC), summing to 12 h.", "HSE06 single point (44 atoms, 12 k-points, spin-polarised): 2.4 min on 16 vCPUs (AMD EPYC).", "HSE06 DFPT permittivity and Born charges with their ground state (44 atoms, 12 k-points, spin-polarised): 80 min on 32 vCPUs (AMD EPYC).", "PBEsol+U single point, 3 runs (44 atoms, spin-polarised): from 18 s (24 k-points) to 36 s (72 k-points) on 16 vCPUs (AMD EPYC), summing to 85 s.", "PBEsol+U search for the lowest filling of the orbitals (44 atoms, 6 k-points, spin-polarised, light settings): 83 s on 4 vCPUs (AMD EPYC).", "PBEsol+U relaxation (44 atoms, 24 k-points, spin-polarised, 7 steps): 59 s on 16 vCPUs (AMD EPYC).", "PBEsol+U single point with band energies, 2 runs (44 atoms, 72 k-points, spin-polarised): 79 s (bands at 44 k-points) and 81 s (bands at 34 k-points) on 16 vCPUs (AMD EPYC).", "PBEsol+U DFPT Γ-point phonons, permittivity and Born charges with their ground state (44 atoms, 24 k-points, 128-point k-mesh for the field's response in a reduced basis, spin-polarised): 4.9 h on 32 vCPUs (Intel Xeon).", "PBEsol+U single point with Berry-phase polarisation, 9 runs (44 atoms, 75 k-points, spin-polarised): 6.9 to 17 min each on 16 vCPUs (AMD EPYC), summing to 1.8 h.", "Together these used 473 vCPU-hours."]}}